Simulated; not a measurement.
{"formula": "RhTe2", "space_group": "Pa-3", "property": "relaxed structure and formation energy", "method": {"name": "r²SCAN", "program": "our DFT code", "known_error": "On compounds other than oxides and halides in our tests, it missed measured formation enthalpies by 0.06 eV per atom and volumes by 1.6% on average. Its competing phases and elements may have used any of our builds. Put on one zero, their energies agreed within 0.13 meV per atom in nine of ten, but about one magnetic run in fifty ended in another state."}, "notes": ["A learned potential took the relaxation's first steps, and DFT finished it. No distortion of lower symmetry was looked for, except any that an order of spins or orbitals brings, so the crystal may be unstable against one.", "The values with spin–orbit coupling rest on a further run, with no atom moved. All the others leave it out. In our tests on six compounds, our DFT code and VASP differed by 0.01 eV per atom on average in the coupling's effect on the formation energy.", "The hull is built from a list of measured and predicted phases of these elements, in the same method. Most of those were relaxed by a learned potential and then loosely by DFT, which in a few left the potential's cell as it was.", "In our tests the cohesive energies of 22 transition metals missed by 0.4 eV per atom on average, and a compound carries its elements' errors in proportion.", "The states at the Fermi level are averaged over about 0.1 eV.", "The formation energy is relative to fcc Rh and trigonal Te.", "A real form can lie above another if it is made at high pressure or temperature. DFT can also misrank two forms, as r²SCAN puts rutile above anatase, and hcp Co above bcc."], "structure": {"cell": {"a": 6.499}, "sites": [["Rh", "4a", 0, 0, 0], ["Te", "8c", 0.3687, 0.3687, 0.3687]], "relaxed_in": "r²SCAN", "before_relaxation": {"source": "a measured one from the Crystallography Open Database", "space_group": "Pa-3", "cell": {"a": 6.441}, "sites": [["Rh", "4a", 0, 0, 0], ["Te", "8c", 0.362, 0.362, 0.362]]}}, "values": {"formation_energy_eV_per_atom": -0.432, "energy_above_hull_meV_per_atom": 37, "cohesive_energy_eV_per_atom": 3.76, "band_gap_eV": 0.0, "states_at_fermi_level_per_eV_per_atom": 0.66, "unenhanced_sommerfeld_coefficient_mJ_per_K2_per_mol_of_atoms": 1.55, "density_g_per_cm3": 8.66, "volume_Å3_per_atom": 22.88, "magnetic_order": "none", "formation_energy_with_spin_orbit_eV_per_atom": -0.421, "band_gap_with_spin_orbit_eV": 0.0, "states_at_fermi_level_with_spin_orbit_per_eV_per_atom": 0.67, "dimensions_of_bonding": 3, "is_polar": false, "nearest_neighbours_Å": {"Rh–Te": 2.68}, "neighbours": {"Rh": "6 Te at 2.68 Å [RhTe₆ octahedron, angles 84 to 96°]", "Te": "3 Rh at 2.68 Å and 1 Te at 2.96 Å"}, "lowest_mixture_of_other_formulas": [{"formula": "Rh9Te16", "space_group": "P2/m", "share_of_atoms": 0.694, "formation_energy_eV_per_atom": -0.439, "structure_is_from": "the Materials Project"}, {"formula": "Rh3Te8", "space_group": "R-3", "share_of_atoms": 0.306, "formation_energy_eV_per_atom": -0.394, "structure_is_from": "the Materials Project"}], "energy_above_that_mixture_meV_per_atom": -7}, "measured": ["Measured at an unlisted temperature: a = 6.441 Å (Geller, Journal of the American Chemical Society 77, 2641, 1955; COD 4124648). The relaxed volume is 2.7% larger. In the measured cell, the relaxed fractional coordinates put every atom within 0.08 Å of its measured place. One Te atom's nearest Te in the measured crystal lies at 3.08 Å, and in the relaxed one those two lie 2.96 Å apart. Either the calculation or the measurement may be at fault, since published coordinates are often much less sure than the cell.", "The measured superconducting critical temperature is 1.5 K (quoted by Patra et al., arXiv:2311.01019, 2023).", "Measured: band gap 0 eV (pyrite type, a metal, no gap).", "Measured: density 8.84 g/cm³ (pyrite, polycrystal).", "Measured: density 8.89 g/cm³ (pyrite, polycrystal, X-ray density from lattice parameter).", "Measured: volume 22.27 Å³/atom (diffraction)."], "notes_on_the_results": {"notes": ["Through its 6 Te, Rh shares corners with 12 Rh (Rh–Te–Rh 118°).", "The crystal lies 37 meV per atom above another structure of this formula, one built by analogy with a form of IrTe₂, in space group C2/m. That structure has a formation energy of −0.469 eV per atom and 24.2 Å³ per atom, and is listed with 9 atoms in its primitive cell. On its own mesh of k-points, that structure's gap is zero in r²SCAN.", "The relaxed crystal is itself among the listed phases, one from the Materials Project, and the Materials Project or the COD lists a sample in its space group.", "No lower state came from starting with parallel or opposed spins. The first, coarse run had moments, which died in the relaxation."]}, "run_times": {"relaxation_and_ground_state": ["Our DFT code, r²SCAN single point, 6 runs (12 atoms): from 10 s (128 k-points, light settings) to 27 s (128 k-points, spin-polarised, light settings) on 4 vCPUs (AMD EPYC), summing to 2.0 min.", "Our DFT code, r²SCAN single point, 4 runs (spin-polarised, light settings): from 13 s (24 atoms, 4×4×4 k-mesh) to 27 s (24 atoms, 64 k-points) on 16 vCPUs (AMD EPYC), summing to 76 s.", "Our DFT code, r²SCAN relaxation, 2 runs (12 atoms, 128 k-points, spin-polarised, 5 steps): 15 s each on 16 vCPUs (AMD EPYC).", "Our DFT code, r²SCAN single point with band energies (12 atoms, 250 k-points, bands at 58 k-points): 21 s on 16 vCPUs (Intel Xeon).", "Our DFT code, r²SCAN single point with density of states (12 atoms, 5×5×5 k-mesh, 10×10×10 k-mesh for the density of states): 10 s on 16 vCPUs (AMD EPYC).", "Our DFT code, r²SCAN+SOC single point with density of states (12 atoms, 5×5×5 k-mesh, 10×10×10 k-mesh for the density of states): 27 s on 16 vCPUs (AMD EPYC).", "Together these used 52 vCPU-minutes."]}}